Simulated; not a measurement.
{"formula": "TbB3O6", "space_group": "C2/c", "property": "lattice thermal conductivity", "of": {"temperature_K": 300}, "method": {"name": "harmonic phonons by finite displacements in r²SCAN", "program": "Our DFT code for the forces and phonopy 4.13 for the interpolation, with our own scripts for the force constants and sums", "known_error": "In our tests of r²SCAN, 11 of 136 crystals with a measured structure had an imaginary mode, and in 7 crystals whose lowest mode was at 20i to 73i cm⁻¹, VASP's lay within 9 cm⁻¹ of it."}, "notes": ["Wavevectors q are in the reciprocal axes of the conventional cell.", "Our tests of these vibrations against measurement had no crystal with a partly filled 4f shell in the core.", "The remaining notes are on the crystal's structure and ground state.", "A real form can lie above another if it is made at high pressure or temperature. DFT can also misrank two forms, as r²SCAN puts rutile above anatase, and hcp Co above bcc.", "Tb is calculated as trivalent, with its 4f electrons held in the core, so their moment and levels are left out. Its PAW file is pslibrary's, regenerated with an added f projector that was set by agreement with VASP.", "Tb's filled 4f level can really lie above the anions' bands, and narrow the gap greatly.", "The gap in r²SCAN is usually too narrow, unless a real 4f level lies inside it."], "caution": "The crystal's structure or ground state is in some doubt; see the notes after the results.", "values": {"conductivity_W_per_m_K": null}, "structure": {"cell": {"a": 9.613, "b": 7.992, "c": 6.178, "beta": 126.03}, "sites": [["Tb", "4e", 0, 0.2019, 0.25], ["B", "4e", 0, 0.7799, 0.25], ["B", "8f", 0.225, 0.4367, 0.0898], ["O", "8f", 0.1011, 0.3135, 0.997], ["O", "8f", 0.1045, 0.1094, 0.7055], ["O", "8f", 0.2005, 0.4061, 0.5061]], "relaxed_in": "r²SCAN", "starting_structure": "a measured one from the Crystallography Open Database"}, "ground_state": {"method": "r²SCAN", "program": "our DFT code", "energy_above_hull_meV_per_atom": 25, "magnetic_order_without_4f_moments": "none"}, "notes_on_the_results": {"notes": ["No conductivity was calculated, since the Boltzmann equation needs every phonon to be real.", "There are imaginary modes at 1 of the 6 wavevectors that were calculated. The lowest calculated mode is 21i cm⁻¹ at the zone-boundary point q = (1, 0, 0). It has 52% of its kinetic energy on O and 43% on Tb, and moves the atoms mostly along a. O moves furthest. So the crystal would probably distort at 0 K, unless zero-point motion prevents it. Heat can make such a structure stable, which harmonic phonons can't show.", "The remaining notes are on the crystal's structure and ground state.", "The crystal lies 25 meV per atom above another structure of this formula, one from the Materials Project in space group Pnma."]}, "run_times": {"this_property": ["Our DFT code, r²SCAN single point, 33 runs (20 atoms, 4×4×4 k-mesh): 18 to 31 s each on 4 vCPUs (AMD EPYC), summing to 15 min.", "Our DFT code, r²SCAN single point, 108 runs (40 atoms, 32 k-points): 8 to 19 s each on 16 vCPUs (AMD EPYC), summing to 25 min.", "Our DFT code, r²SCAN DFPT permittivity and Born charges with their ground state (20 atoms, 45 k-points): 57 s on 16 vCPUs (AMD EPYC).", "phonopy, phonon spectrum and thermal properties from given force constants (20 atoms): 8 s on 4 vCPUs (AMD EPYC).", "phonopy, phonon density of states from given force constants (20 atoms): 4 s on 4 vCPUs (AMD EPYC).", "Together these used 7.9 vCPU-hours."]}}